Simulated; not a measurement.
{"material": "amorphous Zr₃₆Ti₃₄Al₃₀ oxide", "family": "amorphous high-κ oxides", "design": {"base": "Zr", "second": "Ti", "second_percent": 34, "third": "Al", "third_percent": 30, "fourth": null, "fourth_percent": 0, "nitrogen": 0}, "nominal_atomic_percent": {"Al": 10.53, "O": 64.91, "Ti": 11.93, "Zr": 12.63}, "method": "One cell of this glass, which learned potentials quenched from the melt and DFT then relaxed. One cell's values scatter about the glass's. Springs kept the hot anions from pairing. So fast a quench leaves more disorder than a real glass has, and the composition may really crystallise or unmix. VASP then calculated the cells in r²SCAN+rVV10 at one k-point, without spin. A cell counts as relaxed if no force is over 0.15 eV/Å. A learned potential proposes how the ions follow a strain or a field, and directions in which it slides are pinned. That can leave one cell's modulus a fifth too high. The moduli are Voigt's averages, an upper bound. Neighbours are counted within 1.32 times the cation's usual distance to its three nearest anions, and their means are over the cations. The mean bond length averages each kind of bond's median. The formation energy is from the elements' crystals and molecules, whose runs had their own cutoff and k-meshes, with no correction. The electrons' responses are plain r²SCAN's. The spectrum is of independent electrons on a finer mesh, with the empty bands raised by HSE06's shift. Tauc's line is fitted where α is 30,000 to 200,000 per cm, and no gap is given where it ends well below the cells' lowest transitions. The index is at 633 nm, from ε∞ in a finite field, with that spectrum's dispersion.", "check_against_measurements": {"summary": "Against measurements on dense films and bulk glasses of oxides and oxynitrides, this method's mean error, and its root-mean-square error in a change, were: density 1% low and 5% (45 cases); Young's modulus 18% low and 21% (29 cases); index 1% high and 3% (34 cases); dielectric constant κ 3% low and 37% (76 cases); Tauc gap 13% low and 23% (31 cases, and 1 with no value). Over amorphous materials of all sorts, they were 1% high and 2% for 50 bond lengths, and 1% high and 13% for 53 coordination numbers. No formation energy or thermal conductivity was compared.", "properties": {"density": {"bar": "met", "least_change_taken_as_resolved": "12%"}, "Young's modulus": {"bar": "missed, with an error in a change of 21% (23% among films), against a bar of 11% and 64% for predicting no change", "least_change_taken_as_resolved": "26%"}, "refractive index": {"bar": "missed, with an error in a change of 4.1% among films, against a bar of 3.5% and 19% for predicting no change", "least_change_taken_as_resolved": "7%"}, "dielectric constant κ": {"bar": "missed, with an error in a change of 37% (45% among films), against a bar of 15% and 90% for predicting no change", "least_change_taken_as_resolved": "57%"}, "Tauc gap": {"bar": "missed, with an error in a change of 23%, against a bar of 9% and 39% for predicting no change", "least_change_taken_as_resolved": "26%"}, "mean bond length": {"bar": "missed, with an error in a change of 2.7% among films, against a bar of 2% and 22% for predicting no change", "least_change_taken_as_resolved": "4%"}, "mean coordination number": {"bar": "missed, with an error in a change of 13% (15% among films), against a bar of 10% and 69% for predicting no change", "least_change_taken_as_resolved": "17%"}}}, "known_limit": "In the comparison with measurements, five of nine films with much La or Zr had a calculated κ of 1.6 to 1.8 times the measured one, though two of LaLuO₃ had a third too little. So a rise in κ that comes from adding either may not be real.", "atoms_in_the_cell": {"Al": 10, "O": 65, "Ti": 12, "Zr": 13}, "density_g_per_cm3": 4.292, "youngs_modulus_gpa": 133.731, "mean_coordination": 5.514, "mean_bond_length_angstrom": 1.99, "formation_energy_ev_per_atom": -3.422, "bulk_modulus_gpa": 113.27, "shear_modulus_gpa": 51.308, "failures": [], "structure_from_the_learned_potential": {"cubic_cell_side_angstrom": 10.599, "positions_angstrom": {"Al": [[0.46, 8.445, 3.957], [8.86, 0.055, 8.702], [4.269, 6.079, 7.569], [1.217, 6.431, 6.433], [7.433, 10.14, 1.056], [0.604, 4.443, 4.322], [0.846, 8.768, 8.848], [2.65, 6.445, 3.503], [3.872, 10.586, 5.681], [5.407, 1.715, 0.361]], "O": [[2.168, 0.164, 6.102], [0.492, 7.615, 7.473], [9.191, 1.977, 8.785], [4.369, 6.75, 3.665], [4.336, 9.339, 4.465], [10.598, 10.289, 8.393], [0.393, 4.901, 5.999], [9.44, 8.409, 4.618], [0.011, 2.84, 4.123], [4.631, 1.802, 1.927], [1.362, 9.077, 0.179], [4.511, 7.261, 6.305], [8.66, 6.436, 6.404], [2.228, 4.768, 3.726], [9.549, 0.583, 4.514], [0.126, 7.96, 2.271], [0.993, 10.039, 3.442], [4.855, 5.615, 9.213], [6.889, 8.815, 0.098], [2.443, 9.638, 8.625], [4.112, 8.042, 10.4], [8.425, 3.344, 5.555], [9.893, 5.046, 8.474], [10.22, 7.771, 9.823], [9.954, 5.376, 3.46], [1.912, 1.147, 10.201], [0.201, 1.747, 6.571], [4.23, 4.496, 2.031], [2.505, 3.902, 0.19], [6.985, 7.872, 3.698], [3.41, 9.989, 1.63], [7.761, 5.722, 2.43], [8.72, 9.766, 2.239], [6.215, 10.049, 2.463], [3.478, 2.06, 7.804], [6.723, 9.13, 5.765], [7.431, 4.13, 7.831], [7.067, 1.266, 0.724], [2.525, 5.64, 7.368], [7.447, 6.331, 9.444], [5.757, 7.989, 8.318], [10.383, 5.683, 0.724], [2.505, 2.931, 5.387], [7.218, 1.207, 4.126], [4.655, 0.418, 9.971], [8.35, 9.0, 8.011], [5.644, 2.865, 9.61], [2.049, 2.065, 2.662], [5.606, 6.268, 0.988], [5.909, 2.151, 6.636], [0.024, 3.318, 0.256], [1.548, 7.234, 4.738], [7.031, 0.441, 8.408], [1.973, 6.393, 9.949], [4.614, 4.473, 6.801], [9.012, 10.538, 10.512], [1.284, 3.284, 8.161], [4.023, 1.155, 4.342], [8.674, 3.045, 2.345], [6.56, 5.815, 4.953], [7.971, 4.012, 0.114], [2.404, 6.746, 1.795], [5.558, 3.699, 4.05], [4.85, 10.429, 7.146], [10.519, 1.33, 1.517]], "Ti": [[6.493, 9.402, 7.56], [2.874, 3.612, 6.977], [1.554, 2.334, 0.875], [9.096, 4.769, 1.776], [3.352, 9.699, 10.345], [5.388, 7.865, 4.898], [4.549, 0.042, 2.812], [0.822, 7.221, 0.725], [5.976, 7.478, 10.123], [6.749, 4.517, 9.415], [8.708, 2.195, 4.072], [5.349, 1.432, 8.123]], "Zr": [[3.657, 3.035, 3.439], [1.566, 0.957, 8.022], [8.463, 6.605, 4.453], [9.009, 7.049, 8.253], [6.411, 3.93, 5.921], [0.995, 1.16, 4.647], [9.715, 3.382, 7.256], [5.786, 5.488, 2.929], [7.84, 9.85, 4.087], [8.928, 2.081, 0.289], [10.584, 9.983, 1.441], [0.899, 4.717, 9.642], [3.661, 5.719, 0.438]]}}, "structure_relaxed_by_dft": {"cubic_cell_side_angstrom": 10.591, "positions_angstrom": {"Al": [[0.453, 8.443, 3.944], [8.849, 0.059, 8.692], [4.258, 6.085, 7.576], [1.214, 6.434, 6.435], [7.422, 10.135, 1.058], [0.6, 4.439, 4.327], [0.853, 8.762, 8.851], [2.642, 6.436, 3.504], [3.873, 10.567, 5.684], [5.409, 1.723, 0.374]], "O": [[2.172, 0.173, 6.105], [0.486, 7.603, 7.491], [9.197, 1.973, 8.777], [4.354, 6.753, 3.665], [4.344, 9.335, 4.468], [10.589, 10.278, 8.402], [0.381, 4.911, 5.997], [9.423, 8.396, 4.603], [0.017, 2.836, 4.121], [4.639, 1.799, 1.942], [1.386, 9.055, 0.164], [4.486, 7.256, 6.302], [8.645, 6.423, 6.414], [2.23, 4.762, 3.749], [9.528, 0.577, 4.475], [0.141, 7.96, 2.257], [0.992, 10.037, 3.434], [4.848, 5.61, 9.21], [6.848, 8.853, 0.063], [2.447, 9.635, 8.608], [4.1, 8.055, 10.365], [8.42, 3.354, 5.532], [9.885, 5.044, 8.483], [10.204, 7.781, 9.839], [9.956, 5.374, 3.454], [1.928, 1.121, 10.194], [0.17, 1.727, 6.554], [4.23, 4.494, 2.032], [2.518, 3.887, 0.165], [6.961, 7.851, 3.696], [3.409, 9.991, 1.625], [7.761, 5.715, 2.437], [8.704, 9.73, 2.229], [6.213, 10.044, 2.466], [3.476, 2.063, 7.827], [6.73, 9.126, 5.77], [7.437, 4.119, 7.83], [7.068, 1.274, 0.74], [2.511, 5.632, 7.382], [7.429, 6.321, 9.458], [5.762, 7.945, 8.284], [10.384, 5.671, 0.712], [2.514, 2.922, 5.403], [7.192, 1.218, 4.137], [4.665, 0.435, 9.961], [8.345, 8.999, 8.02], [5.641, 2.867, 9.612], [2.054, 2.081, 2.651], [5.598, 6.278, 0.987], [5.88, 2.155, 6.62], [0.046, 3.309, 0.243], [1.541, 7.23, 4.735], [7.031, 0.456, 8.392], [1.975, 6.391, 9.931], [4.612, 4.488, 6.802], [8.993, 10.527, 10.502], [1.278, 3.266, 8.129], [4.008, 1.148, 4.345], [8.686, 3.046, 2.328], [6.549, 5.822, 4.957], [7.982, 4.011, 0.105], [2.408, 6.72, 1.793], [5.557, 3.705, 4.05], [4.846, 10.42, 7.154], [10.512, 1.315, 1.509]], "Ti": [[6.498, 9.387, 7.561], [2.889, 3.61, 6.984], [1.556, 2.313, 0.871], [9.095, 4.775, 1.769], [3.344, 9.718, 10.325], [5.382, 7.848, 4.9], [4.542, 0.037, 2.823], [0.835, 7.202, 0.71], [5.947, 7.489, 10.108], [6.747, 4.518, 9.411], [8.692, 2.189, 4.048], [5.339, 1.433, 8.124]], "Zr": [[3.666, 3.04, 3.456], [1.548, 0.959, 7.997], [8.464, 6.585, 4.46], [8.998, 7.032, 8.268], [6.409, 3.926, 5.913], [0.994, 1.153, 4.636], [9.697, 3.389, 7.241], [5.78, 5.507, 2.922], [7.827, 9.845, 4.078], [8.93, 2.081, 0.285], [10.554, 9.953, 1.401], [0.922, 4.697, 9.611], [3.658, 5.698, 0.438]]}}, "run_times": ["melt and quench on the learned potential PET-MAD-S 1.6 (with VASP's single points, to correct its pressure), 6 runs (97 to 102 atoms): 6,316 to 7,103 s each on 4 vCPUs (AMD EPYC).", "r²SCAN+rVV10 relaxation in VASP, 6 runs (97 to 102 atoms): 809 to 8,563 s each on 16 vCPUs (AMD EPYC, Intel Xeon).", "r²SCAN response to a field in VASP, 4 runs (97 to 102 atoms): 1,272 to 2,049 s each on 16 vCPUs (AMD EPYC, Intel Xeon).", "r²SCAN+rVV10 force constants in VASP, 4 runs (97 to 102 atoms): 772 to 1,734 s each on 16 vCPUs (AMD EPYC, Intel Xeon).", "r²SCAN+rVV10 elastic constants in VASP, 6 runs (97 to 102 atoms): 920 to 2,873 s each on 16 vCPUs (AMD EPYC, Intel Xeon).", "HSE06 levels in VASP, 4 runs (97 to 102 atoms): 219 to 327 s each on 16 vCPUs (AMD EPYC, Intel Xeon).", "r²SCAN optical spectrum in VASP, 4 runs (97 to 102 atoms): 715 to 905 s each on 16 vCPUs (AMD EPYC)."]}